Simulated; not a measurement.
{"formula": "Ca3C3S", "space_group": "P1", "property": "band gap under pressure", "method": {"name": "r²SCAN, from cells of slightly less and more volume with the shape and atoms relaxed, at 0 K", "program": "dft", "known_error": "In our tests of r²SCAN on nine mostly stiff crystals without moments, the gap's dE/d ln V was on average 1.0 eV from the measured one and its dE/dP 7 meV per GPa, though a soft crystal's error per GPa can be many times that."}, "notes": ["The remaining notes are on the crystal's structure and ground state.", "The gap in r²SCAN is typically 20 to 30% too narrow, by our tests."], "caution": "Some of these results are doubtful; see the notes after them.", "structure": {"cell": {"a": 3.878, "b": 5.405, "c": 6.576, "alpha": 69.4, "beta": 73.59, "gamma": 77.45}, "sites": [["Ca", "1a", 0, 0, 0], ["Ca", "1a", 0.2242, 0.3394, 0.3733], ["Ca", "1a", 0.4525, 0.6057, 0.6919], ["C", "1a", 0.0143, 0.8338, 0.4278], ["C", "1a", 0.6073, 0.1382, 0.6731], ["C", "1a", 0.8143, 0.9844, 0.5506], ["S", "1a", 0.8245, 0.5043, 0.0393]], "relaxed_in": "r²SCAN", "starting_structure": "a calculated one from the Open Quantum Materials Database"}, "values": {"gap_slope_with_pressure_meV_per_GPa": null, "gap_slope_with_log_volume_eV": null, "least_direct_gap_slope_with_log_volume_eV": 0.78, "hydrostatic_bulk_modulus_GPa": 63.8}, "ground_state": {"method": "r²SCAN", "program": "dft", "energy_above_hull_meV_per_atom": 94, "band_gap_eV": 1.45, "magnetic_order": "none"}, "notes_on_the_results": {"notes": ["With 2% less and more volume (steps of 0.02 in ln V), and the shape and atoms relaxed, the pressure changes by +1.30 and −1.25 GPa, which is a bulk modulus of 63.8 GPa. Each 1% of volume changes a by 0.50%, b by 0.26% and c by 0.13%, and the angles too.", "The r²SCAN gap changes by −63 meV when squeezed and by +16 meV when stretched. Those make no single slope, as the top of the valence bands moves to another k-point when squeezed. The squeezed side alone gives a dE/d ln V of 3.17 eV and the stretched side 0.82, and neither counts as a result.", "The least direct gap changes by −17 meV when squeezed and by +14 meV when stretched, so its dE/d ln V is 0.78 eV and its dE/dP is −12.2 meV per GPa.", "A slope of under 1 eV in the volume is within the method's error, so even its sign is unsure.", "The remaining notes are on the crystal's structure and ground state.", "Another structure of this formula, one from OQMD in space group Cm, lies 15 meV per atom below the crystal."]}, "run_times": {"this_property": ["r²SCAN relaxation in a fixed cell, 11 runs (7 atoms, 350 k-points): from 10 s (3 steps) to 27 s (6 steps) on 16 vCPUs, summing to 3.4 min.", "r²SCAN single point with band energies, 3 runs (7 atoms): from 12 s (72 k-points, bands at 115 k-points) to 16 s (90 k-points, bands at 133 k-points) on 4 vCPUs (Intel Xeon), summing to 40 s.", "Together these used 57 vCPU-minutes."]}}